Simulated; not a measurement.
{"formula": "Gd2CBr2", "space_group": "P-3m1", "property": "effective masses", "method": {"name": "r²SCAN+rVV10 without spin–orbit coupling or phonons, as the bare bands' conductivity masses, averaged over each edge's carriers at 300 K", "program": "The DFT code and BoltzTraP2 26.3.1", "known_error": "We have no test on magnets, whose masses depend strongly on the functional."}, "notes": ["A carrier's mass is the harmonic mean over directions.", "The distance to the next band is the least at one k-point, among the states within 0.1 eV of the edge.", "A density-of-states mass is that of one band with both spins which would hold as many carriers.", "Spin–orbit coupling on its heavy atoms can change the masses markedly.", "Spin–orbit coupling splits a degenerate valence top, and can make the holes' density-of-states mass lighter.", "The moments are held in their order, which a real crystal may have lost at 300 K. Another order, even of nearly the same energy, can halve or double a heavy mass.", "The remaining notes are on the crystal's structure and ground state.", "r²SCAN+rVV10 can choose the wrong magnetic order, or give one to a crystal that really has none."], "caution": "Some of these results are doubtful; see the notes after them.", "structure": {"cell": {"a": 3.794, "c": 9.787}, "sites": [["Gd", "2d", "1/3", "2/3", 0.1387], ["C", "1a", 0, 0, 0], ["Br", "2d", "1/3", "2/3", 0.6635]], "relaxed_in": "r²SCAN+rVV10", "starting_structure": "a calculated one from the Alexandria database"}, "values": {"electron_mass_mₑ": 0.37, "electron_masses_by_direction_mₑ": {"in the ab plane": 0.26, "along c": 2.4}, "electron_density_of_states_mass_mₑ": 0.84, "effective_density_of_conduction_states_at_300_K_per_cm3": 1.9e+19, "conduction_bottom_at": "M", "distance_to_the_next_conduction_band_of_its_spin_eV": 3.54, "distance_to_the_conduction_bottom_of_the_other_spin_eV": 0.73, "hole_mass_mₑ": 1.3, "hole_masses_by_direction_mₑ": {"in the ab plane": 0.93, "along c": 14}, "hole_density_of_states_mass_mₑ": 2.5, "effective_density_of_valence_states_at_300_K_per_cm3": 1e+20, "valence_top_at": "Γ", "distance_to_the_next_valence_band_of_its_spin_eV": 0.0, "distance_to_the_valence_top_of_the_other_spin_eV": 0.16}, "ground_state": {"method": "r²SCAN+rVV10", "program": "dft", "energy_above_hull_meV_per_atom": 15, "magnetic_order": "ferromagnetic", "kind_of_order_is_decided_in_this_method": false}, "notes_on_the_results": {"notes": ["Two bands of one spin meet at the valence top, to within 5 meV.", "The gap of these bands, 0.54 eV, is well under HSE06's, 0.97, so a light band's mass is probably too light.", "The remaining notes are on the crystal's structure and ground state.", "The magnetic order is undecided, since the lowest states are too close to rank with confidence.", "The gap depends on the order: in r²SCAN+rVV10 and on the same k-points, another state, with opposed spins and no net moment, has a gap that is 0.44 eV wider.", "At its size, the gap in r²SCAN+rVV10 is typically 20 to 40% too narrow, by our tests, and can be under half the real one."]}, "run_times": {"this_property": ["r²SCAN+rVV10 single point with band energies, 5 runs (5 atoms, 400 k-points, spin-polarised): from 10 s (bands at 239 k-points) to 18 s (bands at 320 k-points) on 16 vCPUs (Intel Xeon), summing to 76 s.", "BoltzTraP2, band interpolation and Boltzmann transport (5 atoms, 5 bands, 518 irreducible k-points): 13 s on 4 vCPUs (AMD EPYC).", "Together these used 21 vCPU-minutes."]}}